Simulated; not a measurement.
{"formula": "MgAuZn2", "space_group": "Pmmn", "property": "Bader charges", "method": {"name": "r²SCAN, with Bader's analysis of the density", "program": "our DFT code", "known_error": "In our tests on over 100 crystals, our DFT code's and VASP's mean charges of an element differed by 0.01 e in the median, and by about 0.3 e at most, in perchlorates, where our DFT code's match a calculation with all the electrons."}, "notes": ["A Bader charge is not an oxidation state: in a salt it's usually smaller, and in an alloy it also counts how the atoms share the space.", "Our own script averages the atoms' charges, and gives any maximum of the density on a bond between two like atoms of a non-metal or metalloid to those atoms.", "Electrons between the atoms, as in an electride, count as an atom's unless the density has a maximum there.", "The values leave out spin–orbit coupling."], "values": {"mean_charges_e": {"Mg": 1.61, "Au": -1.48, "Zn": -0.06}, "mean_basin_volumes_Å3": {"Mg": 5.6, "Au": 25.6, "Zn": 15.9}}, "structure": {"origin_choice": 2, "cell": {"a": 4.556, "b": 5.691, "c": 4.866}, "sites": [["Mg", "2a", 0.25, 0.25, 0.1449], ["Au", "2b", 0.25, 0.75, 0.1759], ["Zn", "4e", 0.25, 0.5062, 0.6579]], "relaxed_in": "r²SCAN", "starting_structure": "a calculated one from the Alexandria database"}, "ground_state": {"method": "r²SCAN", "program": "our DFT code", "energy_above_hull_meV_per_atom": 25, "magnetic_order": "none"}, "run_times": {"this_property": ["Our DFT code, r²SCAN single point with Bader charges (8 atoms, 672 k-points): 19 s on 4 vCPUs (AMD EPYC)."]}}